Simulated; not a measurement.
{"step": "CHNH2* → NH2* + CH*", "face": "β-Mo₂N(001)", "about": "Part of a network of reactions for the thermal atomic layer deposition of Mo2N on itself. The slab was cut from the crystal at rev-vdW-DF2's lattice (a = 4.244, c = 7.987 Å), and is 10.3 Å thick, with its lowest 67% of atoms held and Mo and N outermost. In rev-vdW-DF2 it had the lowest surface energy of 12 endings with the film's own formula, of 8 low-index faces that aren't polar, each in its smallest cell. In rev-vdW-DF2's tests of this slab with Cl, CO and an adatom, a finer k-mesh than the energies' moved an energy of adsorption by up to 0.03 eV (1.3%), a wider cell (where the site was the same) by 0.01 eV (0.4%), and more held layers by 0.01 eV (0.6%), where the percentages are of those energies' mean size. In rev-vdW-DF2 3.5% of the bulk crystal's phonon modes are imaginary, down to 125i cm⁻¹, so it may distort, though this slab didn't. By that functional's static energies this ending would take up more N wherever the film is stable, so a lone fragment here binds to a face that would probably be partly covered. Vibrations are taken on a rigid slab, so by the reduced mass the stretch of a bond to one of its N, other than H's, can be a quarter or more too low. The film is taken to be this form of the crystal, though it may grow in another, or be amorphous.", "method": "Plane-wave PAW DFT in our DFT code. rev-vdW-DF2 made the structures and vibrations, from starts that learned potentials proposed, and r²SCAN+rVV10, optB88-vdW and RPBE are single points on those structures. optB88-vdW is close kin to rev-vdW-DF2, so their agreement shows little, and RPBE has no dispersion, so it binds large fragments too weakly. A star marks what is adsorbed. Each fragment is alone in its cell on a clean face, where a film that grows is crowded and rough. Energies are electronic, with no zero-point energy unless they say so. The slab is Mo72N36, with its lowest 72 atoms held, in a cell of 1.08 nm² by 25 Å, with a dipole correction. Its k-mesh is 2×2 shifted for structures and 3×3 shifted for energies, which are extrapolated from a Gaussian smearing of 0.2 eV. Each energy had a search for lower electronic states. rev-vdW-DF2's also tested for a magnet, and the other methods have spin only where it found one. Wavenumbers are with the slab held still, so by the reduced mass the stretch of a bond to one of its atoms is too low, by up to about half where that atom is much the lighter. Reactants and products are each at their lowest found, and apart, from runs that aren't among those timed here. Atoms count as bonded within 1.22 times the sum of their covalent radii plus 0.1 Å, and hollows of different stacking aren't told apart.", "search": "The learned potential PET-MAD began 18 scans and 40 guesses with the bonds half made, and refined the lowest, which it also tried at 24 other places. Another learned potential climbed from 32 copies of the lowest tops. DFT tried 2 of the lowest paths, and a lower one may exist. Moves between sites and conformers are taken to be faster than the step. One calculator jumped between all these structures, which is the likely cause of any warning on its trajectory's energy.", "known_errors": ["Against 15 barriers of small molecules on Ru, Rh, Ir and NiAl, derived from measurements (three are those of functionals that match molecular beams, one of them RPBE), the mean absolute error was 0.41 eV (46% of the mean size) in rev-vdW-DF2, 0.50 (55%) in r²SCAN+rVV10, 0.35 (39%) in optB88-vdW and 0.16 (18%) in RPBE. On average rev-vdW-DF2 put the 7 from the gas 0.56 eV (77%) too low, the 5 splittings on the surface 0.29 eV (31%) too low and the 3 recombinations 0.28 eV (22%) too high. In rev-vdW-DF2, 29 differences between them of over 0.2 eV (0.87 on average) were 58% off, and 86% had the right sign. So rev-vdW-DF2 missed our pass mark (0.2 eV and 25%, with differences under 50% off and 85% right in sign). RPBE met it. Trends between faces are barely tested. No measured case had a halogen, a precursor or a large ligand, or was on Mo or a silicide.", "A random 162 steps were searched again on PET-MAD alone, about three times as hard and from another seed. In rev-vdW-DF2 its top was over 0.1 eV lower (about 14% of a typical barrier) in 24, and that much higher in 11. Only 10 of the lower ones were converged saddles that lead to the products, and those were at most 0.5 eV lower.", "As a test of the program alone, VASP made r²SCAN+rVV10 single points on the same structures for 1099 steps of smaller fragments without spin. Its barriers differed from our DFT code's by a mean 0.004 eV (0.6% of their mean size), and by at most 0.03."], "outcome": "The top is a saddle that was converged on DFT's forces, with a negative curvature along its mode. DFT relaxations from its two sides gave the structures before and after it. Those could stop at 0.05 eV/Å, so either may be a shelf and no true minimum.", "top_above_the_reactants_eV": {"rev-vdW-DF2": 0.49, "r²SCAN+rVV10": 0.54, "optB88-vdW": 0.53, "RPBE": 0.47, "range": "0.07 eV, 14% of their mean size (0.05 eV without RPBE)"}, "reaction_energy_eV": {"rev-vdW-DF2": -1.22, "r²SCAN+rVV10": -1.27, "optB88-vdW": -1.21, "RPBE": -1.21, "range": "0.06 eV, 5% of their mean size (0.06 eV without RPBE)", "signs": "agree"}, "rates": {"about": "By transition-state theory, at kT/h over the highest in free energy of the top and the two sides, with no tunnelling, diffusion or count of equivalent paths. Where two fragments meet, a constant is per site, and is to be multiplied by both coverages. The adsorbate's atoms vibrate harmonically on a rigid slab, with imaginary modes and those under 50 cm⁻¹ raised to that, which understates the entropy of what is loosely bound.", "°C": [200, 300, 400], "forward": {"rev-vdW-DF2_zero_point_change_to_the_top_eV": -0.1, "rev-vdW-DF2_prefactor_over_the_top_at_300_°C_per_s": "1.2e+13", "log10_rate_constant_per_s": {"rev-vdW-DF2": [8.9, 9.7, 10.3], "r²SCAN+rVV10": [8.3, 9.2, 9.9], "optB88-vdW": [8.5, 9.4, 10.0], "RPBE": [9.1, 9.9, 10.4], "range": [0.8, 0.7, 0.5], "range_without_RPBE": [0.6, 0.5, 0.4]}}, "backward": {"rev-vdW-DF2_zero_point_change_to_the_top_eV": -0.02, "rev-vdW-DF2_prefactor_over_the_top_at_300_°C_per_s": "9.8e+12", "log10_rate_constant_per_s": {"rev-vdW-DF2": [-5.1, -1.9, 0.3], "r²SCAN+rVV10": [-6.1, -2.7, -0.4], "optB88-vdW": [-5.3, -2.1, 0.2], "RPBE": [-4.7, -1.6, 0.6], "range": [1.4, 1.1, 1.0], "range_without_RPBE": [1.0, 0.8, 0.7]}}}, "in_rev-vdW-DF2": {"apart": {"CHNH2*": "C to 2 Mo; N to 1 Mo", "CH*": "C to 4 Mo", "NH2*": "N to 2 Mo"}, "along_the_path": {"before": {"eV_against_the_top_on_the_structures_mesh": -0.37, "parting_C1–N3_Å": 1.49, "bonded": "C to 4 Mo; N to 1 Mo"}, "top": {"eV_against_the_top_on_the_structures_mesh": 0.0, "parting_C1–N3_Å": 1.9, "bonded": "C to 4 Mo; N to 1 Mo"}, "after": {"eV_against_the_top_on_the_structures_mesh": -1.64, "parting_C1–N3_Å": 3.54, "bonded": "C to 4 Mo; N to 2 Mo"}}, "at_the_top": {"bonds_to_the_slab_Å": {"C1–Mo(s)": [2.25, 2.25, 2.25, 2.48], "N3–Mo(s)": [2.09]}, "own_bonds_Å": {"C1–H2": 1.12, "N3–H4": 1.02, "N3–H5": 1.02}, "bader_charge_e": -0.94, "bader_charges_e": {"C1": -0.72, "H2": 0.03, "N3": -0.99, "H4": 0.36, "H5": 0.37}, "work_function_eV": {"clean": 4.15, "with_it": 3.71}, "d_band_centre_of_the_bonded_atoms_when_clean_eV": -0.3, "largest_move_of_a_slab_atom_Å": 0.18, "wavenumbers_cm-1": "485i 190 224 391 440 461 476 616 632 722 930 1470 2795 3378 3498", "structure_Å": "C1 0.00 0.00 0.86; H2 -0.40 -0.40 1.82; N3 1.17 1.16 1.81; H4 0.61 1.80 2.38; H5 1.81 0.60 2.38; Mo(s) -1.55 -1.54 -0.32; Mo(s) 1.39 1.38 -0.26; Mo(s) -1.47 1.29 -0.24; Mo(s) 1.28 -1.48 -0.24"}}, "run_times": ["a search for a fragment's poses with the learned potential PET-MAD (113 atoms): 184 s on 16 vCPUs (Intel Xeon).", "a search for a step's saddles with the learned potential PET-MAD (113 atoms): 765 s on 16 vCPUs (Intel Xeon).", "rev-vdW-DF2 search for a saddle and its ends in our DFT code, with the learned potential PET-MAD choosing the steps (113 atoms): 805 s on 16 vCPUs (AMD EPYC).", "rev-vdW-DF2 relaxation of a slab in our DFT code (108 atoms): 56 s on 16 vCPUs (AMD EPYC).", "rev-vdW-DF2 single point on a slab in our DFT code, with a search for lower electronic states, 3 runs (108 to 113 atoms): 35 to 1,956 s each on 16 vCPUs (AMD EPYC, Intel Xeon).", "r²SCAN+rVV10 single point on a slab in our DFT code, with a search for lower electronic states, 2 runs (108 to 113 atoms): 204 to 332 s each on 16 vCPUs (AMD EPYC, Intel Xeon).", "optB88-vdW single point on a slab in our DFT code, with a search for lower electronic states, 2 runs (108 to 113 atoms): 224 to 247 s each on 16 vCPUs (Intel Xeon).", "RPBE single point on a slab in our DFT code, with a search for lower electronic states, 2 runs (108 to 113 atoms): 179 to 180 s each on 16 vCPUs (Intel Xeon).", "searches for saddles and their ends with a learned potential, and not DFT (113 atoms): 22 s on one shared H100.", "rev-vdW-DF2 force constants of an adsorbate by finite differences in our DFT code (113 atoms): 1,044 s on 16 vCPUs (Intel Xeon)."]}